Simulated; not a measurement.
{"formula": "Zn5Se4S", "space_group": "P3m1", "property": "Seebeck coefficient against doping and temperature", "of": {"carriers": "holes"}, "method": {"name": "Boltzmann equation at a constant relaxation time, on r²SCAN's bands with spin–orbit coupling", "program": "The DFT code and BoltzTraP2 26.3.1", "known_error": "In our only tests with gaps over 1 eV in r²SCAN, on three oxides and TiCoSb, whose gaps reach 2.2 eV, it fell short of all 14 measured coefficients, typically by a third. Our checks add no k-points between the lines that a note describes, so a value can occasionally be off by several times what they show, above all where many bands cross near an edge, as in a supercell."}, "notes": ["Each mass is that of one parabolic band with as many holes and the same conductivity or Seebeck coefficient.", "While one sign of carrier conducts, the coefficient depends on how the relaxation time changes with energy, and not on its length. The second set of values has scattering in proportion to the density of states, which in doped crystals missed measurements by more, nearly always falling short, and sometimes had the wrong sign.", "Doping only moves the Fermi level in the static crystal's bands, which is crude at 10²¹ per cm³. Phonon drag and polarons are left out, and whether the crystal can be so doped or so heated isn't calculated.", "The remaining notes are on the crystal's structure and ground state.", "The gap in r²SCAN is typically 20 to 30% too narrow, by our tests."], "caution": "Some of these results are doubtful; see the notes after them.", "structure": {"cell": {"a": 3.962, "c": 32.532}, "sites": [["Zn", "1a", 0, 0, 0], ["Zn", "1a", 0, 0, 0.1954], ["Zn", "1a", 0, 0, 0.3905], ["Zn", "1a", 0, 0, 0.5936], ["Zn", "1a", 0, 0, 0.7967], ["Zn", "1b", "1/3", "2/3", 0.0934], ["Zn", "1b", "1/3", "2/3", 0.2888], ["Zn", "1b", "1/3", "2/3", 0.4921], ["Zn", "1b", "1/3", "2/3", 0.6952], ["Zn", "1b", "1/3", "2/3", 0.8982], ["Se", "1a", 0, 0, 0.1197], ["Se", "1a", 0, 0, 0.3151], ["Se", "1a", 0, 0, 0.5182], ["Se", "1a", 0, 0, 0.7213], ["Se", "1a", 0, 0, 0.9243], ["Se", "1b", "1/3", "2/3", 0.4166], ["Se", "1b", "1/3", "2/3", 0.6197], ["Se", "1b", "1/3", "2/3", 0.8228], ["S", "1b", "1/3", "2/3", 0.0215], ["S", "1b", "1/3", "2/3", 0.2169]], "relaxed_in": "r²SCAN", "starting_structure": "a calculated one from the Alexandria database"}, "values": {"net_doping_per_cm3": [1e+18, 1e+19, 1e+20, 1e+21], "seebeck_coefficient_microvolt_per_K": {"300 K": [388, 200, 104, 40], "600 K": [532, 340, 185, 80], "900 K": [625, 429, 250, 117]}, "seebeck_coefficient_with_scattering_by_density_of_states_microvolt_per_K": {"300 K": [340, 143, 27, 14], "600 K": [435, 240, 87, 29], "900 K": [510, 315, 142, 49]}, "seebeck_coefficient_by_axis_microvolt_per_K": {"a": {"300 K": [387, 199, 102, 39], "600 K": [530, 338, 183, 78], "900 K": [622, 426, 247, 114]}, "c": {"300 K": [626, 438, 222, 67], "600 K": [695, 494, 277, 129], "900 K": [746, 546, 344, null]}}, "conductivity_over_relaxation_time_1e18_per_ohm_m_s": {"300 K": [0.039, 0.35, 2.3, 20], "600 K": [0.027, 0.26, 2.2, 20], "900 K": [0.023, 0.23, 2.1, 19]}, "conductivity_over_relaxation_time_by_axis_1e18_per_ohm_m_s": {"a": {"300 K": [0.058, 0.53, 3.3, 29], "600 K": [0.039, 0.38, 3.3, 28], "900 K": [0.034, 0.33, 3.1, 28]}, "c": {"300 K": [0.00027, 0.0031, 0.099, 2.5], "600 K": [0.001, 0.011, 0.15, 2.8], "900 K": [0.0017, 0.017, 0.19, null]}}, "undoped_seebeck_coefficient_microvolt_per_K": {"900 K": -768}, "undoped_seebeck_coefficient_with_scattering_by_density_of_states_microvolt_per_K": {"900 K": -1009}, "undoped_seebeck_coefficient_by_axis_microvolt_per_K": {"a": {"900 K": -659}, "c": {"900 K": -1051}}, "undoped_conductivity_over_relaxation_time_1e18_per_ohm_m_s": {"900 K": 4.4e-05}, "undoped_conductivity_over_relaxation_time_by_axis_1e18_per_ohm_m_s": {"a": {"900 K": 4.8e-05}, "c": {"900 K": 3.7e-05}}, "undoped_carriers_of_each_sign_per_cm3": {"900 K": 260000000000000.0}, "fermi_level_below_the_valence_band_top_eV": {"300 K": [-0.06, 0.0, 0.11, 0.36], "600 K": [-0.19, -0.07, 0.08, 0.34], "900 K": [-0.35, -0.17, 0.03, 0.32]}, "conductivity_mass_in_electron_masses": {"300 K": [0.73, 0.8, 1.3, 1.4], "600 K": [1.1, 1.1, 1.3, 1.4], "900 K": [1.2, 1.2, 1.3, 1.5]}, "seebeck_mass_in_electron_masses": {"300 K": [0.44, 0.44, 0.81, 1.3], "600 K": [0.67, 0.7, 0.91, 1.4], "900 K": [0.92, 0.94, 1.1, 1.5]}, "highest_power_factor_over_relaxation_time_1e10_W_per_m_K2_s": {"300 K": 3.3, "600 K": 13, "900 K": 27}, "doping_at_that_power_factor_per_cm3": {"300 K": 9e+20, "600 K": 1e+21, "900 K": 1e+21}, "seebeck_coefficient_at_that_power_factor_microvolt_per_K": {"300 K": 43, "600 K": 80, "900 K": 117}, "with_a_coefficient_of_at_least_100_microvolt_per_K": {"highest_power_factor_over_relaxation_time_1e10_W_per_m_K2_s": {"300 K": 2.6, "600 K": 12}, "doping_at_that_power_factor_per_cm3": {"300 K": 1e+20, "600 K": 6e+20}, "seebeck_coefficient_at_that_power_factor_microvolt_per_K": {"300 K": 100, "600 K": 101}}, "gap_of_these_bands_eV": 1.8}, "ground_state": {"method": "r²SCAN", "program": "dft", "energy_above_hull_meV_per_atom": 12, "magnetic_order": "none"}, "notes_on_the_results": {"notes": ["The bands have a gap of 1.80 eV, against a gap of 1.92 eV without spin–orbit coupling.", "The sums count the calculated bands' states within 1.2 eV of the band edges, with BoltzTraP2's limit on the Fermi function's argument (fd._FD_XMAX) set to 60. For the second set, our script finds the mean squared velocity at each energy in bins of 0.005 meV, on up to eight randomly shifted k-meshes.", "BoltzTraP2 interpolated the bands from 209 k-points that symmetry leaves distinct, and misses further points near the edges by about 1 meV. The crystal's lattice planes lie up to 32.5 Å apart, so each k-point near a band edge was put on a line of 16 across the zone, at right angles to those planes. As a check, the sums were repeated with lines of half as many, and with a Fourier series that is smoother from one line to the next, each time with other random shifts. That changes the given tables of Seebeck coefficients and conductivities by 5% or less, with a coefficient's size taken as at least 86 μV/K and at most 500. Any that it changes by over 5%, or doesn't give, is null, as is an axis's coefficient wherever its conductivity is. So is any mass or power factor that rests on one, or itself changes by over 10%, or whose best doping isn't settled.", "The undoped values hang on the gap, and the coefficient above all on the assumption that electrons and holes have the same relaxation time. At 900 K they hold only for a perfect crystal, since a real one's defects can outnumber so few carriers. At 300 and 600 K so few carriers cross the gap that they aren't given.", "The values without an axis are for grains of all orientations side by side. It can conduct under 5% as well along c as it does at best, so the coefficient there is of little use.", "The highest power factor is sought among the dopings of 10¹⁷ to 10²¹ per cm³ that give the coefficient the carriers' own sign, and leave the Fermi level within 0.5 eV of the gap. At 600 and 900 K it is still rising at one of those limits. At 300 and 600 K its coefficient is under 100 μV/K in size, so the carriers' own conduction of heat would leave a poor thermoelectric."]}, "run_times": {"this_property": ["r²SCAN+SOC single point with band energies, 3 runs (20 atoms, 36 k-points): from 28 s (bands at 13 k-points) to 79 s (bands at 19 k-points) on 16 vCPUs, summing to 2.6 min.", "r²SCAN+SOC single point with band energies, 2 runs (20 atoms, 36 k-points): 2.3 min (bands at 86 k-points) and 4.2 min (bands at 87 k-points) on 16 vCPUs (Intel Xeon).", "BoltzTraP2, band interpolation and Boltzmann transport, 3 runs (20 atoms, 48 bands): from 34 s (113 irreducible k-points) to 2.3 min (209 irreducible k-points) on 4 vCPUs (AMD EPYC), summing to 5.0 min.", "Together these used 2.8 vCPU-hours."]}}